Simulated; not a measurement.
{"formula": "C9H11ClN6O2", "space_group": "P2_1", "property": "refractive index and optical absorption", "method": {"name": "r²SCAN+rVV10 by independent particles, moved to HSE06's gap, without excitons, local fields, phonons or spin–orbit coupling", "program": "dft", "known_error": "In our tests on three crystals of molecules or rare-gas atoms the refractive index was 6 to 9% too high, partly because their relaxed cells are denser than the measured ones."}, "notes": ["Local fields, which are strong in a molecule or a molecular ion, would lower the index most along its bonds, and can halve the birefringence, though they hardly changed a carbonate's.", "The onsets rest on HSE06's gap, which is too narrow in such crystals, and leave out excitons, which lower a real edge and so take back much of that error, or reverse it. In our two tests, that gap lay 0.3 and 0.4 eV above the measured edge of absorption.", "Coordinates of k are in the reciprocal axes of the conventional cell.", "The remaining notes are on the crystal's structure and ground state.", "In a crystal of molecules, the gap in r²SCAN+rVV10 was typically 35 to 45% narrower than by G₀W₀ in our tests."], "caution": "The crystal's structure or ground state is in some doubt; see the notes after the results.", "values": {"refractive_index_at_long_wavelengths": 1.77, "electronic_permittivity": 3.13, "refractive_index_at_589_nm": 1.83, "refractive_index_at_589_nm_by_polarisation": {"at 38° from a": 1.61, "at 16° from c": 1.93, "along b": 1.93}, "birefringence_at_long_wavelengths": 0.27, "birefringence_at_589_nm": 0.319, "abbe_number": 14, "onset_of_direct_absorption_at_1_per_μm_eV": 3.55, "onset_above_band_gap_eV": 0.03, "onset_of_direct_absorption_at_10_per_μm_eV": 3.55, "direct_absorption_at_589_nm_per_μm": 0, "efficiency_of_an_ideal_solar_cell_0.5_μm_thick_by_direct_absorption_percent": 1.1}, "structure": {"cell": {"a": 8.641, "b": 7.117, "c": 9.77, "beta": 111.86}, "sites": [["C", "2a", 0.0711, 0.0172, 0.144], ["C", "2a", 0.1008, 0.7299, 0.2979], ["C", "2a", 0.1748, 0.4271, 0.4226], ["C", "2a", 0.1961, 0.915, 0.0035], ["C", "2a", 0.2051, 0.771, 0.1017], ["C", "2a", 0.2411, 0.9019, 0.8717], ["C", "2a", 0.2746, 0.5, 0.575], ["C", "2a", 0.3391, 0.0331, 0.6952], ["C", "2a", 0.3606, 0.2231, 0.9192], ["H", "2a", -0.0046, 0.099, 0.1891], ["H", "2a", 0.0465, 0.4045, 0.4143], ["H", "2a", 0.2249, 0.2954, 0.4001], ["H", "2a", 0.2202, 1.0286, 0.6011], ["H", "2a", 0.2611, 0.4061, 0.6573], ["H", "2a", 0.2373, 0.6396, 0.595], ["H", "2a", 0.2614, 0.3283, 0.8854], ["H", "2a", 0.4119, 0.1524, 0.6842], ["H", "2a", 0.3935, 0.1945, 0.0361], ["H", "2a", 0.4085, 0.9051, 0.6954], ["H", "2a", 0.4696, 0.2798, 0.9032], ["O", "2a", 0.0238, 0.7806, 0.3728], ["O", "2a", 0.207, 0.7554, 0.7974], ["N", "2a", 0.1139, 0.0645, 0.0324], ["N", "2a", 0.1257, 0.8408, 0.1912], ["N", "2a", 0.1756, 0.557, 0.3073], ["N", "2a", 0.2582, 0.4911, 0.2198], ["N", "2a", 0.2705, 0.5961, 0.1199], ["N", "2a", 0.3117, 0.0504, 0.8332], ["Cl", "2a", 0.4945, 0.513, 0.6075]], "relaxed_in": "r²SCAN+rVV10", "starting_structure": "a measured one from the Crystallography Open Database"}, "ground_state": {"method": "r²SCAN+rVV10", "program": "dft", "energy_above_hull_meV_per_atom": 302, "magnetic_order": "none"}, "notes_on_the_results": {"notes": ["Every transition is moved up by 0.87 eV, which makes the least direct gap 3.55 eV, as in HSE06. The band gap in HSE06 is 3.52 eV, and without phonons nothing is absorbed between the two.", "The transition across r²SCAN+rVV10's least direct gap, at the zone-boundary point k = (0, 0, 0.5), is weak: its Kane energy 2|p|²/m is 0.48 eV, as a mean over polarisations. The first transition at that point whose mean Kane energy is 1 eV or more lies 2.39 eV higher. But absorption is strong just above that gap, so the transition across the least direct gap doesn't describe the edge.", "Some polarisation reaches 1 per μm at 3.55 eV, and at 3.75 eV all of them do, a spread of 0.20 eV. The first polarisation lies along b and the last nearly perpendicular to the bc plane, 90° apart.", "Up to 11 eV, the mean ε₂, smoothed by 0.1 eV, has 6 peaks, of which the lowest in energy and the most prominent are 3.5 at 3.9 eV, 1.5 at 4.9 eV, 2.7 at 6.0 eV and 2.5 at 7.2 eV.", "The remaining notes are on the crystal's structure and ground state.", "The crystal's relaxation moved far from the starting structure.", "Its volume ends 9% smaller than in the measured structure from which it began. The calculation leaves out thermal and zero-point expansion."]}, "run_times": {"this_property": ["HSE06 single point with band energies (58 atoms, 24 k-points, bands at 6 k-points): 55 s on 32 vCPUs (Intel Xeon).", "r²SCAN+rVV10 single point with independent-particle optics (58 atoms, 36 k-points, 18-point k-mesh for the optics, 233 bands, k·p interpolation between the k-points): 61 s on 16 vCPUs (Intel Xeon).", "r²SCAN+rVV10 single point with independent-particle optics (58 atoms, 36 k-points, 1 k-point for the optics, 81 empty bands): 40 s on 16 vCPUs (Intel Xeon).", "Together these used 56 vCPU-minutes."]}}